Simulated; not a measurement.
{"formula": "NiRuCuGe", "space_group": "F-43m", "property": "optical response and colour of a metal", "method": {"name": "r²SCAN", "program": "dft", "known_error": "In our tests on 21 metals, its reflectance near 633 nm missed the measured one by 4 percentage points in the median, but by 19 to 28 in copper, TiN and AuAl₂, and in an earlier test by 38 in VN."}, "notes": ["The spectrum is that of independent particles, without local fields or spin–orbit coupling. The free electrons' damping isn't calculated, but taken as 0.1 eV. The transitions between bands are smeared by 0.1 eV, and their lifetimes, which would smooth peaks and dips, are left out.", "A reflectance is a flat surface's at normal incidence, and the colour is that of its mirror reflection in daylight. They and ε are means over polarisations. The film is free-standing and has that mean ε, and the sunlight is AM1.5G. The sphere is far smaller than the wavelength, and a value for a range is a mean over photon energy. The dip is the lowest clear local minimum from 390 to 750 nm, and its place is only rough.", "r²SCAN puts the filled d bands of Cu too high, so any transitions from them begin too low, in a true metal by some tenths of an eV.", "The lowest plasmon is taken as the first energy at which ε₁ rises through zero with an ε₂ under 2, or under 5 if that zero is sharp. The strongest peak of energy loss can lie far higher. Over 8 eV ε₁ often grazes zero, so the plasmon can be many eV wide, and another zero could have counted. Its energy hasn't been tested against measurement."], "values": {"unscreened_plasma_energy_of_free_electrons_eV": 4.93, "lowest_plasmon_eV": 8.38, "interband_onset_eV": null, "reflectance_percent": {"450 nm": 43, "550 nm": 48, "633 nm": 52, "650 nm": 54}, "permittivity_at_633_nm": {"ε1": -1.7, "ε2": 16}, "dip_in_reflectance": {"wavelength_nm": 460, "reflectance_percent": 42}, "interband_ε2": {"0.5 eV": 29, "0.75 eV": 43, "1 eV": 32, "1.25 eV": 25, "1.5 eV": 28, "2 eV": 16, "3 eV": 14, "5 eV": 6.9}, "plasmonic_quality_−ε1/ε2_at_633_nm": 0.11, "colour_CIELAB": {"L*": 76, "a*": 0, "b*": 5, "C*": 5}, "sunlight_absorbed_by_an_opaque_piece_percent": 43, "daylight_through_a_10_nm_film_percent": 29, "absorption_of_a_small_sphere_in_water_um2_per_um3": {"400 to 700 nm": 16, "700 to 1350 nm": 5.4}, "mean_interband_ε2_from_800_to_2500_nm": 33}, "structure": {"cell": {"a": 5.811}, "sites": [["Ni", "4a", 0, 0, 0], ["Ru", "4b", 0.5, 0.5, 0.5], ["Cu", "4c", 0.25, 0.25, 0.25], ["Ge", "4d", 0.75, 0.75, 0.75]], "relaxed_in": "r²SCAN", "starting_structure": "a calculated one from the Alexandria database"}, "ground_state": {"method": "r²SCAN", "program": "dft", "energy_above_hull_meV_per_atom": 76, "magnetic_order": "none"}, "notes_on_the_results": {"notes": ["The mean ε₁ first rises through zero at 1.24 eV, but with an ε₂ of 26 that is too damped to count as a plasmon. The lowest zero that is sharp, or has little loss, is the plasmon at 8.38 eV.", "Up to 8 eV, the mean ε₂ of the transitions between bands has local peaks of 43 at 0.8 eV, 11 at 5.3 eV and 10 at 6.8 eV. It is already over 1 at 0.3 eV, the lowest energy that is looked at, so no onset is given. A clear window, in which it stays under 1 just above the plasmon, is looked for only where the plasmon lies under 5 eV.", "Between 0.5 and 5 eV, a small sphere of it in water absorbs with its most prominent peak at 4.69 eV, where its cross-section for each volume is 53 μm² per μm³ and ε is 0.64 + 7.1i. The sphere's plasmon needs ε₁ near −3.5 and a small ε₂."]}, "run_times": {"this_property": ["r²SCAN single point with independent-particle optics (4 atoms, 11×11×11 k-mesh, 61 bands, k·p interpolation between the k-points): 68 s on 4 vCPUs (Intel Xeon)."]}}